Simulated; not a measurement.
{"step": "HCOOH* → HCOO* + H*", "covered_by": "N(CH3)2*, 5 in the cell, or 4.5 a nm²", "face": "Mo(110)", "about": "Part of a network of reactions for the thermal atomic layer deposition of Mo on itself. The slab was cut from the crystal at rev-vdW-DF2's lattice (a = 3.149 Å), and is 6.7 Å thick, with its lowest 50% of atoms held. In rev-vdW-DF2's tests of this slab with Cl, CO and an adatom, a finer k-mesh than the energies' moved an energy of adsorption by up to 0.03 eV (1.5%), a wider cell (where the site was the same) by 0.02 eV (0.8%), and more held layers by 0.02 eV (0.9%), where the percentages are of those energies' mean size. ", "method": "Plane-wave PAW DFT in our DFT code. rev-vdW-DF2 made the structures and vibrations, from starts that learned potentials proposed, and r²SCAN+rVV10, optB88-vdW and RPBE are single points on those structures. optB88-vdW is close kin to rev-vdW-DF2, so their agreement shows little. RPBE has no dispersion, so it binds large fragments too weakly, to the slab and to each other. A star marks what is adsorbed. Energies are electronic, with no zero-point energy unless they say so. PET-MAD ran with D3 dispersion. The slab is Mo64, with its lowest 32 atoms held, in a cell of 1.12 nm² by 25 Å, with a dipole correction. Its k-mesh is 2×2 shifted for structures and 3×3 for energies, which are extrapolated from a Gaussian smearing of 0.2 eV. Each energy had a search for lower electronic states. rev-vdW-DF2's also tested for a magnet, and the other methods have spin only where it found one. In a bond or a structure the slab's atoms are marked (s) and the layer's (l), and z is from the slab's highest atom under the layer alone. Atoms count as bonded within 1.22 times the sum of their covalent radii plus 0.1 Å, and hollows of different stacking aren't told apart. Wavenumbers are with the slab held still, so by the reduced mass the stretch of a bond to one of its atoms is too low, by up to about half where that atom is much the lighter. The layer is held still too, so the stretch of a heavy atom's bond to one of its light atoms can be several times too low. The layer's copies are spectators, and whatever the equation names is added to them. Every structure has that same count, which stay whole on the slab but are arranged anew, and its energy is taken against the layer alone, as its own search arranged it, which needn't be the lowest way. What is added can squeeze the spectators into the rest of a small cell, which can cost more than on a wide face at this coverage. Only a metal atom that is added, bare or in a complex, may bond to spectators, and not if one of its ligands is their like. Any other bond to one counts as another species, and so as another step. Whether such a layer would form, or last at a process's temperature, isn't tested here. Each reactant and product is at its lowest found, in a cell of its own with the whole layer.", "the_layer_alone_in_rev-vdW-DF2": {"copies_by_their_bonds": {"N to 2 Mo": 3, "H to 1 Mo; N to 2 Mo": 2}}, "search": "The learned potential PET-MAD began 18 scans and 40 guesses with the bonds half made, tried tops in 64 further arrangements of the spectators, and refined the lowest. DFT tried 3 of its lowest paths, and a lower one may exist. Moves between sites, of the spectators too, are taken to be faster than the step.", "known_errors": ["Against 15 barriers of small molecules on Ru, Rh, Ir and NiAl, derived from measurements (three are those of functionals that match molecular beams, one of them RPBE), the mean absolute error was 0.41 eV (46% of the mean size) in rev-vdW-DF2, 0.50 (55%) in r²SCAN+rVV10, 0.35 (39%) in optB88-vdW and 0.16 (18%) in RPBE. On average rev-vdW-DF2 put the 7 from the gas 0.56 eV (77%) too low, the 5 splittings on the surface 0.29 eV (31%) too low and the 3 recombinations 0.28 eV (22%) too high. In rev-vdW-DF2, 29 differences between them of over 0.2 eV (0.87 on average) were 58% off, and 86% had the right sign. So rev-vdW-DF2 missed our pass mark (0.2 eV and 25%, with differences under 50% off and 85% right in sign). RPBE met it. Trends between faces are barely tested. No measured case had a halogen, a precursor or a large ligand, or was on Mo or a silicide.", "That check is of clean faces. Among spectators only two values were checked, water's binding among O on Ru and CO's barrier to burning among O on Rh (with 0.44 of a layer, against the measured 0.5), and the mean absolute error was 0.18 eV (20% of the mean size) in rev-vdW-DF2, 0.33 (37%) in r²SCAN+rVV10, 0.18 (21%) in optB88-vdW and 0.27 (30%) in RPBE. These are too few for a pass.", "A lower arrangement may exist. A fragment that is no step's reactant has seldom had such a start.", "Of 161 random states and tops on covered faces, a search twice as long from another seed found one lower by over 0.1 eV for 29 (18%), by 1.12 eV at most, and only a higher one for 25. It found one for 1 of the 2 that had none.", "In 14 random cases with no spin in the narrower cells, VASP's r²SCAN+rVV10 gave the saddles' heights over their two ends within 0.008 eV of this program's on average (1.0% of their mean size), and 0.04 eV at worst."], "outcome": "The top is a saddle that was converged on DFT's forces, with a negative curvature along its mode. DFT relaxations from its two sides gave the structures before and after it. Those could stop at 0.05 eV/Å, so either may be a shelf and no true minimum.", "top_above_the_reactants_eV": {"covered": {"rev-vdW-DF2": 0.42, "r²SCAN+rVV10": 0.52, "optB88-vdW": 0.43, "RPBE": 0.26, "range": "0.26 eV, 64% of their mean size (0.10 eV without RPBE)"}, "clean": {"rev-vdW-DF2": 0.6, "r²SCAN+rVV10": 0.62, "optB88-vdW": 0.68, "RPBE": 0.6}}, "top_above_the_free_molecule_eV": {"covered": {"rev-vdW-DF2": -0.54, "r²SCAN+rVV10": -0.68, "optB88-vdW": -0.64, "RPBE": 0.6, "range": "1.28 eV, 208% of their mean size (0.14 eV without RPBE)", "signs": "differ, but only by RPBE's"}, "clean": {"rev-vdW-DF2": -1.09, "r²SCAN+rVV10": -1.32, "optB88-vdW": -1.04, "RPBE": -0.07}}, "top_above_the_products_eV": {"covered": {"rev-vdW-DF2": 1.6, "r²SCAN+rVV10": 1.91, "optB88-vdW": 1.54, "RPBE": 1.11, "range": "0.80 eV, 52% of their mean size (0.37 eV without RPBE)"}, "clean": {"rev-vdW-DF2": 1.74, "r²SCAN+rVV10": 1.86, "optB88-vdW": 1.79, "RPBE": 1.66}}, "reaction_energy_eV": {"covered": {"rev-vdW-DF2": -1.17, "r²SCAN+rVV10": -1.39, "optB88-vdW": -1.11, "RPBE": -0.85, "range": "0.54 eV, 48% of their mean size (0.28 eV without RPBE)", "signs": "agree"}, "clean": {"rev-vdW-DF2": -1.14, "r²SCAN+rVV10": -1.24, "optB88-vdW": -1.11, "RPBE": -1.06}}, "rise_of_the_top_from_the_clean_face_eV": {"rev-vdW-DF2": 0.55, "r²SCAN+rVV10": 0.64, "optB88-vdW": 0.4, "RPBE": 0.68, "range": "0.28 eV, 49% of their mean size (0.24 eV without RPBE)", "signs": "agree"}, "rates": {"about": "By transition-state theory, at kT/h over the highest in free energy of the top and the two sides, with no tunnelling, diffusion or count of equivalent paths. Where two fragments meet, a constant is per site, and is to be multiplied by both coverages. The adsorbate's atoms vibrate harmonically on a rigid slab, with imaginary modes and those under 50 cm⁻¹ raised to that, which understates the entropy of what is loosely bound. They leave out the layer's own vibrations and the entropy of its arrangements.", "°C": [200, 300, 400], "forward": {"rev-vdW-DF2_zero_point_change_to_the_top_eV": -0.14, "rev-vdW-DF2_prefactor_over_the_top_at_300_°C_per_s": "2.0e+13", "log10_rate_constant_per_s": {"rev-vdW-DF2": [10.2, 10.8, 11.2], "r²SCAN+rVV10": [9.2, 9.9, 10.5], "optB88-vdW": [10.1, 10.7, 11.2], "RPBE": [11.9, 12.2, 12.4], "range": [2.7, 2.3, 1.9], "range_without_RPBE": [1.0, 0.9, 0.7]}}, "backward": {"rev-vdW-DF2_zero_point_change_to_the_top_eV": -0.03, "rev-vdW-DF2_prefactor_over_the_top_at_300_°C_per_s": "8.8e+13", "log10_rate_constant_per_s": {"rev-vdW-DF2": [-2.9, 0.2, 2.3], "r²SCAN+rVV10": [-6.2, -2.6, -0.1], "optB88-vdW": [-2.3, 0.6, 2.7], "RPBE": [2.3, 4.4, 5.9], "range": [8.5, 7.0, 6.0], "range_without_RPBE": [3.9, 3.2, 2.8]}}, "from_the_gas": {"about": "Of an ideal gas that is trapped at every collision, and then either leaves or takes this step, on 15 sites a nm². It assumes a free way to where the path begins, which may be a ready hole in the layer, so the real chance may be orders of magnitude lower.", "collisions_per_site_and_s_at_10_Pa": [12000.0, 11000.0, 10000.0], "log10_chance_per_collision_if_the_way_in_is_free": {"rev-vdW-DF2": [0.0, 0.0, -0.1], "r²SCAN+rVV10": [0.0, 0.0, 0.0], "optB88-vdW": [0.0, 0.0, 0.0], "RPBE": [-9.4, -8.4, -7.7], "range": [9.4, 8.4, 7.7], "range_without_RPBE": [0.0, 0.0, 0.1]}}}, "in_rev-vdW-DF2": {"apart": {"HCOOH*": "O to 3 Mo; C to 1 Mo", "H*": "H to 3 Mo", "HCOO*": "O to 3 Mo; C to 2 Mo; O to 2 Mo"}, "along_the_path": {"before": {"eV_against_the_top_on_the_structures_mesh": -0.01, "parting_O4–H5_Å": 1.08, "bonded": "O to 1 Mo"}, "top": {"eV_against_the_top_on_the_structures_mesh": 0.0, "parting_O4–H5_Å": 1.16, "bonded": "O to 1 Mo"}, "after": {"eV_against_the_top_on_the_structures_mesh": -1.09, "parting_O4–H5_Å": 2.49, "bonded": "O to 1 Mo; H to 3 Mo"}}, "at_the_top": {"bonds_to_the_slab_Å": {"O1–Mo(s)": [2.23]}, "own_bonds_Å": {"O1–C2": 1.25, "C2–H3": 1.1, "C2–O4": 1.29, "O4–H5": 1.16}, "bader_charge_e": -0.42, "bader_charges_e": {"O1": -1.18, "C2": 1.53, "H3": 0.06, "O4": -1.1, "H5": 0.28}, "work_function_eV": {"the_layer_alone": 3.07, "with_it": 2.98}, "wavenumbers_cm-1": "581i 86 104 119 245 304 346 682 725 905 1212 1317 1355 1583 2963", "to_the_nearest_spectators_Å": ["O4–H(l) 2.20", "O1–H(l) 2.47", "O1–H(l) 2.50"], "structure_Å": "O1 0.00 0.00 1.91; C2 -0.51 0.64 2.86; H3 -0.18 0.44 3.90; O4 -1.43 1.54 2.72; H5 -1.66 1.56 1.58; Mo(s) -0.59 0.41 -0.20; H(l) -3.58 1.87 2.98; H(l) 0.02 -2.46 1.80; H(l) 2.08 -1.10 2.74"}}, "notes": ["In RPBE the reactant lies above the free molecule at this structure, so barriers and rates from that state mean little there."], "doubts": ["The barrier to getting through the layer from the gas has no estimate here, and may be what limits this step.", "Some of these results are doubtful; see the notes after them."], "notes_on_the_results": {"doubts": ["In rev-vdW-DF2 1 of 5 starts of HCOO* didn't stay as they were. The lowest of those became HCO* + O*, 0.61 eV below the given state, which may be short-lived."]}, "run_times": ["a search for a fragment's layers with the learned potential PET-MAD (136 atoms): 2,316 s on 16 vCPUs (AMD EPYC).", "anneals by molecular dynamics, and relaxations with a learned potential, and not DFT (109 atoms): 113 s on one shared H100.", "relaxations with a learned potential, and not DFT (109 atoms): 2 s on one shared H100.", "rev-vdW-DF2 relaxation of a slab in our DFT code, 5 runs (109 atoms): 74 to 183 s each on 16 vCPUs (AMD EPYC).", "rev-vdW-DF2 single point on a slab in our DFT code, with a search for lower electronic states, 3 runs (109 to 114 atoms): 50 to 332 s each on 16 vCPUs (AMD EPYC).", "a search for a fragment's poses with the learned potential PET-MAD (69 atoms): 295 s on 16 vCPUs (AMD EPYC).", "a search for a step's saddles with the learned potential PET-MAD, 2 runs (69 to 114 atoms): 692 to 1,749 s each on 16 vCPUs (AMD EPYC).", "a search for a fragment's poses among spectators with the learned potential PET-MAD (114 atoms): 765 s on 16 vCPUs (Intel Xeon).", "rev-vdW-DF2 search for a saddle and its ends in our DFT code, with the learned potential PET-MAD choosing the steps (114 atoms): 1,657 s on 16 vCPUs (Intel Xeon).", "r²SCAN+rVV10 single point on a slab in our DFT code, with a search for lower electronic states, 2 runs (109 to 114 atoms): 133 to 323 s each on 16 vCPUs (AMD EPYC, Intel Xeon).", "optB88-vdW single point on a slab in our DFT code, with a search for lower electronic states, 2 runs (109 to 114 atoms): 53 to 62 s each on 16 vCPUs (AMD EPYC).", "RPBE single point on a slab in our DFT code, with a search for lower electronic states, 2 runs (109 to 114 atoms): 45 to 63 s each on 16 vCPUs (AMD EPYC).", "rev-vdW-DF2 force constants of an adsorbate by finite differences in our DFT code (114 atoms): 940 s on 16 vCPUs (Intel Xeon)."]}